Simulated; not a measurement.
{"formula": "La4InN", "space_group": "Cmcm", "property": "plasma frequency and Fermi velocity", "method": {"name": "r²SCAN", "program": "The DFT code and BoltzTraP2 26.3.1", "known_error": "In our tests on 28 metals, its plasma frequencies missed the measured ones by 13% in the median and were mostly too high, most of all in the magnets Fe and FeSn, at 1.7 and 2.6 times the measured."}, "notes": ["BoltzTraP2 interpolated the bands from 1928 irreducible k-points. The sums over the Fermi surface are at 300 K, without spin–orbit coupling. The plasma frequency is Drude's, unscreened. All electrons are taken to have one mean free path λ, which isn't calculated. Correlations that make electrons heavier are left out."], "values": {"plasma_frequency_eV": 2.6, "rms_fermi_velocity_1e5_m_per_s": 3.18, "resistivity_times_mean_free_path_1e-16_ohm_m2": 24.2, "lowest_plasma_frequency_eV": 1.84, "highest_plasma_frequency_eV": 3.49, "resistivity_times_mean_free_path_along_best_axis_1e-16_ohm_m2": 13.8, "resistivity_times_mean_free_path_along_worst_axis_1e-16_ohm_m2": 50.1}, "structure": {"cell": {"a": 5.153, "b": 18.955, "c": 7.142}, "sites": [["La", "4a", 0, 0, 0], ["La", "4c", 0, 0.4068, 0.25], ["La", "8f", 0, 0.1861, 0.0074], ["In", "4c", 0, 0.6006, 0.25], ["N", "4c", 0, 0.9003, 0.25]], "relaxed_in": "r²SCAN", "starting_structure": "a calculated one from the Alexandria database"}, "ground_state": {"method": "r²SCAN", "program": "dft", "energy_above_hull_meV_per_atom": 93, "magnetic_order": "none"}, "notes_on_the_results": {"notes": ["The plasma frequency is 3.49 eV along a, 2.19 along c and 1.84 along b, with a root mean square of 2.60. On their own k-mesh, these sums have 0.74 states per eV and atom at the Fermi level.", "The resistivity times λ is 13.8 × 10⁻¹⁶ Ω m² along a, 31.6 along c and 50.1 along b, with a harmonic mean of 24.2."]}, "run_times": {"this_property": ["r²SCAN single point with band energies, 10 runs (12 atoms, 160 k-points): from 11 s (bands at 136 k-points) to 73 s (bands at 964 k-points) on 16 vCPUs, summing to 6.1 min.", "BoltzTraP2, band interpolation and Boltzmann transport, 5 runs (12 atoms, 9 bands): from 2 s (50 irreducible k-points) to 19 s (1,928 irreducible k-points) on 4 vCPUs (AMD EPYC), summing to 31 s.", "Together these used 99 vCPU-minutes."]}}